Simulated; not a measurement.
{"formula": "TiRu", "space_group": "Pm-3m", "property": "surface energy and work function", "of": {"face": "(1 0 0)", "termination": "half a plane of Ru, with Ti at 1.53 Å beneath it as cut"}, "method": {"name": "r²SCAN on a slab", "program": "dft", "known_error": "In our r²SCAN tests, work functions were 0.2 eV too low on average and up to 0.7 (37 faces of 16 crystals), and five elements' mean surface energies within 21% of measurement; compounds' are untested."}, "notes": ["The surface stress is rough: in our test on one face of a metal, it went from 0.8 to 1.9 N/m with the mesh and the thickness.", "The cut leaves half of one plane on each side, and a face that ends in a whole plane can have very different values.", "The cut breaks 42.5 Ti–Ru (2.66 Å), 31.9 Ru–Ru (3.07 Å) and 10.6 Ti–Ti (3.07 Å) bonds per nm², for the two new faces together.", "The slab is bare and stoichiometric. A learned potential (PET-OMat) chose its cut and starting positions, from which r²SCAN relaxed it. A reconstruction may have been missed, and no other thickness was tried."], "structure": {"cell": {"a": 3.066}, "sites": [["Ti", "1a", 0, 0, 0], ["Ru", "1b", 0.5, 0.5, 0.5]], "relaxed_in": "r²SCAN", "starting_structure": "a measured one from the Crystallography Open Database", "slab": {"atoms": 20, "thickness_A": 15.3, "surface_cell": {"a": 4.34, "b": 4.34, "gamma": 90.0}}}, "values": {"surface_energy_J_per_m2": 2.98, "work_function_eV": 3.18, "tensile_surface_stress_averaged_over_directions_N_per_m": 3.1, "outer_atoms_move_out_from_slab_middle_A": {"Ru": -0.27}}, "ground_state": {"method": "r²SCAN", "program": "dft", "energy_above_hull_meV_per_atom": 0, "magnetic_order": "none"}, "notes_on_the_results": {"notes": ["Another cut of this face gives 3.2 J/m², as the mean of its two sides."]}, "run_times": {"this_property": ["The learned potential PET-OMat, screening and relaxations of candidate slabs, 3 runs (at most 112 atoms): from 20 s (1 face) to 29 s (7 faces) on 16 vCPUs (Intel Xeon), summing to 75 s.", "r²SCAN relaxation in a fixed cell, 5 runs (cell with vacuum): from 24 s (10 atoms, 144 k-points, 4 steps) to 3.7 min (36 atoms, 45 k-points, 8 steps) on 16 vCPUs (AMD EPYC), summing to 7.6 min.", "r²SCAN single point, 4 runs (cell with vacuum): from 12 s (20 atoms, 169 k-points) to 2.8 min (36 atoms, 104 k-points) on 16 vCPUs, summing to 3.8 min.", "r²SCAN single point, 6 runs: from 6 s (2 atoms, 7,128 k-points) to 44 s (4 atoms, 3,848 k-points) on 4 vCPUs (AMD EPYC), summing to 2.3 min.", "Together these used 3.5 vCPU-hours.", "These runs were for 5 cuts of its faces together."]}}